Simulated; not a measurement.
{"formula": "Ba2CuMoO6", "space_group": "C2/m", "property": "effective masses", "method": {"name": "r²SCAN without spin–orbit coupling or phonons, as the bare bands' conductivity masses, averaged over each edge's carriers at 300 K", "program": "The DFT code and BoltzTraP2 26.3.1"}, "notes": ["A carrier's mass is the harmonic mean over directions.", "The distance to the next band is the least at one k-point, among the states within 0.1 eV of the edge.", "The moments are held in their order, which a real crystal may have lost at 300 K. Another order, even of nearly the same energy, can halve or double a heavy mass.", "Values are capped at 50 mₑ. A heavier mass is only rough, and the interpolation's noise can make it far too light.", "Coordinates of k are in the reciprocal axes of the conventional cell.", "The remaining notes are on the crystal's structure and ground state.", "r²SCAN can choose the wrong magnetic order, or give one to a crystal that really has none."], "caution": "Some of these results are doubtful; see the notes after them.", "structure": {"cell": {"a": 10.196, "b": 5.686, "c": 9.997, "beta": 107.96}, "sites": [["Ba", "4i", 0.1293, 0, 0.3786], ["Ba", "4i", 0.2837, 0, 0.8526], ["Cu", "4i", 0.4051, 0, 0.217], ["Mo", "2a", 0, 0, 0], ["Mo", "2d", 0, 0.5, 0.5], ["O", "4i", 0.1844, 0, 0.1238], ["O", "4i", 0.365, 0, 0.5968], ["O", "8j", 0.0485, 0.2423, 0.8887], ["O", "8j", 0.105, 0.2679, 0.631]], "relaxed_in": "r²SCAN", "starting_structure": "a calculated one from the Alexandria database"}, "values": {"electron_mass_mₑ": 14, "electron_masses_by_direction_mₑ": {"along b": 5.1, "at 19° from c": "over 50", "at 19° from the normal to the bc plane": "over 50"}, "electron_density_of_states_mass_mₑ": 21, "effective_density_of_conduction_states_at_300_K_per_cm3": 2.4e+21, "conduction_bottom_at": "near k = (1, 0.29, −0.39)", "distance_to_the_next_conduction_band_of_its_spin_eV": 0.6, "hole_mass_mₑ": 3.0, "hole_masses_by_direction_mₑ": {"at 12° from [101]": 1.4, "at 13° from [10−1]": 6.3, "along b": 8.6}, "hole_density_of_states_mass_mₑ": 4.9, "effective_density_of_valence_states_at_300_K_per_cm3": 2.7e+20, "valence_top_at": "Γ", "distance_to_the_next_valence_band_of_its_spin_eV": 0.42}, "ground_state": {"method": "r²SCAN", "program": "dft", "energy_above_hull_meV_per_atom": 44, "magnetic_order": "antiferromagnetic"}, "notes_on_the_results": {"notes": ["Electrons, whose edge lies at a point near k = (1, 0.29, −0.39): 5.09 mₑ along b, 130 at 19° from c and 290 at 19° from the normal to the bc plane, with a harmonic mean of 14.4. Their density-of-states mass, with all bands and valleys, is 21.1 mₑ. At the edge's own wavevector, the next band of its spin lies 1.02 eV higher. Among the states within 0.1 eV of the edge, that vertical distance falls to about 0.60 eV.", "HSE06 puts the conduction bottom at zone-boundary point k = (0.5, 0.5, −0.5), so the electrons' masses may differ from these.", "HSE06 puts the valence top near k = (0, 0.19, 0), so the holes' masses may differ from these.", "The gap of these bands, 1.10 eV, is well under HSE06's, 3.27, but HSE06 can overstate the gaps of such compounds, so either may be the nearer.", "The remaining notes are on the crystal's structure and ground state.", "The crystal's relaxation began in space group R-3m with 20 atoms in the primitive cell, and didn't keep that symmetry.", "Against the structure on which the magnetic orders were first compared, the lowest one's relaxation strains the crystal by up to 3.0% and shifts atoms by up to 0.26 Å.", "Without a U, the gap in r²SCAN of a compound with moments on an open d shell can be several times too narrow."], "on_the_method": {"known_error": "We have no test on magnets or on bands as narrow as its electrons' and holes', whose masses depend strongly on the functional, and whose real carriers often hop as small polarons."}}, "run_times": {"this_property": ["r²SCAN single point with band energies, 6 runs (20 atoms, 160 k-points, spin-polarised): from 24 s (bands at 2 k-points) to 4.4 min (bands at 320 k-points) on 16 vCPUs, summing to 11 min.", "BoltzTraP2, band interpolation and Boltzmann transport (20 atoms, 4 bands, 586 irreducible k-points): 7 s on 4 vCPUs (AMD EPYC).", "Together these used 2.9 vCPU-hours."]}}